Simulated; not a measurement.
{"property": "capture of carriers at a defect's level", "host": "silicon", "formula": "Si", "space_group": "Fd-3m", "defect": "Au on a site of Si next to Ge on a site of Si", "symbol": "Au_Si–Ge_Si", "level": "(0/-1)", "series": ["Capture at the levels of Au_Si–Ge_Si in silicon", "Capture at the (0/-1) level of Au_Si in silicon, alone and with a neighbouring defect", "Capture at the (0/-1) level of Ge_Si in silicon, alone and with a neighbouring defect"], "method": "Every value is calculated by DFT, and not measured, in our plane-wave PAW DFT code. Each is under its method's name: the screened hybrid HSE06; DD-r²SCAN, which is r²SCAN with a share of 1/ε∞ = 0.089 of unscreened exact exchange; the middle-range hybrid HISS; or plain r²SCAN, whose gap is too narrow. The cell has 216 sites, on r²SCAN's lattice, with a shifted 2×2×2 k-mesh and smooth cutoffs centred on 330 eV (HSE06 and HISS) and 420 eV (DD-r²SCAN and r²SCAN). Each charge's start came from a search of many sites, shapes and spins in r²SCAN and HSE06, on an earlier build. HSE06 relaxed those starts. To find two states that a downhill path joins, one charge's structure is then given the other charge and relaxed. Each method relaxed both states at those spins, and followed each along the line through the minima, with closed shells kept unpolarised. Lower electronic states were searched for at both minima's structures, and not at the other points. The points take a looser SCF tolerance than the default, which moved a test's energy by under 0.2 meV. Where the carrier leaves its orbital on the defect, the difference of the two curves is extended as a straight line. Levels have Kumagai and Oba's correction (Phys. Rev. B 89, 195205), and count from that method's own band edges. Cross-sections follow Alkauskas, Yan and Van de Walle (Phys. Rev. B 90, 075202), on each method's anharmonic curves. All take HSE06's electron–phonon coupling with the bands within 26 meV of the edge, uncorrected for the cell's charge, and a point charge's Sommerfeld factor at HSE06's harmonic mean mass. That analysis is by our own code. There is no spin–orbit coupling, dispersion term, vibrational entropy or narrowing of the gap by vibrations.", "lab_check": {"result": "This kind missed most of the marks that were set before it was compared with measurements. Only its levels passed. The figures are HSE06's, mostly for Si, Ge and GaN, and no gate oxide or silicon nitride was checked.", "levels": "Passed in HSE06 and DD-r²SCAN, and missed in the other two. 55 of 57 were found, and missed by 0.13 eV on average (10% of the gap), and by up to 0.67. DD-r²SCAN's missed by 0.13, HISS's by 0.18 and r²SCAN's by 0.28. Differences within a host missed by 0.14 eV, which is 90% of their mean size, though those over 0.2 eV had the right sign in 93% of pairs. The only three in oxides (Ga₂O₃ and ZnO) were all about 0.4 eV too shallow (34 to 71% of their depth). HSE06's gaps of GaN and AlN are 8% too narrow, and the other hybrids' 5 to 16% too wide. Oxides' gaps may be further off.", "relaxation_energies": "Missed. 20 were too large by 0.17 eV on average (53% of the measured mean), as an offset and not a factor, and the other hybrids' were larger still. In GaN about 0.07 eV of that comes from how the measured ones are defined. Changes within a host were good to 28%, and those over 0.1 eV had the right sign in 96% of pairs. Ten phonon energies were 37% too low, largely as they leave out the ions beyond the cell.", "light": "Missed. All 16 energies were too low, by 0.45 eV on average (17%; DD-r²SCAN's missed by 12% and HISS's by 11%) and by up to 1.3 in ZnO, though changes over 0.2 eV within a host all had the right sign. Ten widths in GaN were within 11% on average, but their order was unreliable.", "cross_sections": "Missed badly. 30 of 44 got a value. The 16 that release under three times their relaxation energy were off by a median factor of 10, and by up to 10⁵. The other 14 were off by a median factor of about 6,000, and by up to 10¹⁰ or more, nearly all too low, as were all 7 at attractive centres.", "barriers": "Missed. The cross-sections' own had a value for only 11, which missed by 0.02 eV on average, or as much as their size. Of the 16 classical barriers on the curves, 8 were under 0.1 eV, and the rest were 0.12 to 2.3 eV. So a high barrier or a small cross-section here doesn't show that the real capture is slow."}, "known_error": "A random sample, of 69 levels of 25 defects, was repeated in HSE06 in a cell about twice as large, at one k-point. In gaps over 2 eV the levels moved by 0.3% of the gap on average, the relaxation energies by 1.5% of their mean and the barriers by 5% of theirs. In narrower gaps those were 1.3%, 7% and 27%, the last mostly in a few cases. Cross-sections typically moved under twofold, but at worst by over 10⁵ (in Ge). By the later, fuller set of those repeats, about one in nine distances between the minima, and one in seven Huang–Rhys factors, moved by 10% or more. Searching 26 crossings in all coordinates changed their barriers by about 20% of their mean, and lowered 5 by over 0.1 eV. In a small cell, VASP's HSE06 repeated 172 sums of the two relaxation energies to 0.3% of their mean in the wider gaps, and to 0.5% in the narrower. In one more it ended in another electronic state, and was 55% higher. A barrier that rests on an extended curve is rough. Searching 61 defects again, with three times the random moves, found a lower state at 7 of their 183 stable charges (4%).", "definitions": "Q is the mass-weighted distance along the straight line from the higher charge's minimum (x = 0) to the lower's (x = 1). A charge's relaxation energy is its energy at the other's structure above its own minimum. Its phonon energy is from the cell's curvature along Q about that minimum, and its Huang–Rhys factor counts the phonons in its relaxation. A barrier on the curves is the least classical energy at which the two states meet, with the carrier at its band's edge. Tunnelling or a crossing off the line can make a real activation energy far lower, and a repulsive centre's field adds to it. Marcus's is (released − λ)²/4λ, for the mean relaxation energy λ, where the two are within twofold. A capture is inverted if it releases more than the final charge's relaxation energy. Light's energies are vertical ones, between the level and that band's edge. They're given where they lie in the gap and both charges keep the carrier on the defect, and don't show that it glows. A width is at half height, for a Gaussian. It takes one vibration along the line for all those in the cell, and so is narrower than they would give wherever soft and stiff ones both take part. A cross-section is for direct capture by many phonons alone, into one final structure, and is the coefficient over √(3kT/m), with the density-of-states mass. It leaves out capture through excited or hydrogen-like states, other vibrations, Auger capture and light, so a real one can be far larger. The carrier is taken to be in its band, though many oxides trap holes by themselves. A host's atom between the sites, with an empty site beside it, has sometimes just swung aside by about 1 Å, with its bonds whole. A small v is a vacancy.", "notes_with_values_in_HSE06_unless_they_name_another_method": ["Some of these results are doubtful; see the notes after them."], "band_gap_eV": {"HSE06": 1.14, "DD-r²SCAN": 1.15, "HISS": 1.42, "r²SCAN": 0.77}, "level_above_valence_band_eV": {"HSE06": 0.75, "DD-r²SCAN": 0.76, "HISS": 0.95, "r²SCAN": 0.57}, "distance_between_the_minima_u½Å": {"HSE06": 2.46, "DD-r²SCAN": 2.37, "HISS": 2.42, "r²SCAN": 2.26}, "longest_move_of_an_atom_Å": {"HSE06": 0.13, "DD-r²SCAN": 0.12, "HISS": 0.12, "r²SCAN": 0.12}, "states": [{"charge": 0, "net_spin_μB": 3, "structure_in_HSE06": "One Ge lies on a 4-fold site of Si, with 3 Si at 2.38 Å and 1 Au at 2.52 Å. One Au lies on a 4-fold site of Si, with 3 Si at 2.42 Å and 1 Ge at 2.52 Å. Those two atoms are 2.52 Å apart.", "relaxation_energy_eV": {"HSE06": 0.16, "DD-r²SCAN": 0.15, "HISS": 0.18, "r²SCAN": 0.13}, "phonon_energy_meV": {"HSE06": 15, "DD-r²SCAN": 15, "HISS": 16, "r²SCAN": 15}, "Huang_Rhys_factor": {"HSE06": 11.0, "DD-r²SCAN": 10.0, "HISS": 11.0, "r²SCAN": 8.9}}, {"charge": -1, "net_spin_μB": 2, "structure_in_HSE06": "One Ge lies on a 4-fold site of Si, with 3 Si at 2.39 Å and 1 Au at 2.53 Å. One Au lies on a 4-fold site of Si, with 3 Si at 2.37 to 2.41 Å and 1 Ge at 2.53 Å. Those two atoms are 2.53 Å apart.", "relaxation_energy_eV": {"HSE06": 0.15, "DD-r²SCAN": 0.14, "HISS": 0.16, "r²SCAN": 0.07}, "phonon_energy_meV": {"HSE06": 14, "DD-r²SCAN": 15, "HISS": 15, "r²SCAN": 14}, "Huang_Rhys_factor": {"HSE06": 10.0, "DD-r²SCAN": 9.7, "HISS": 11.0, "r²SCAN": 4.7}}], "electron_capture": {"reaction": "Au_Si–Ge_Si(0) + e⁻ → Au_Si–Ge_Si(-1)", "centre": "neutral", "energy_released_eV": {"HSE06": 0.39, "DD-r²SCAN": 0.39, "HISS": 0.47, "r²SCAN": 0.21}, "barrier_rests_on_an_extended_curve_in": "HSE06, DD-r²SCAN, HISS and r²SCAN", "barrier_on_the_curves_eV": {"HSE06": 0.11, "DD-r²SCAN": 0.12, "HISS": 0.17, "r²SCAN": 0.01}, "Marcus's_barrier_eV": {"HSE06": 0.09, "DD-r²SCAN": 0.1, "HISS": 0.14}, "emitted_light_eV": {"HSE06": 0.24, "DD-r²SCAN": 0.25, "HISS": 0.31, "r²SCAN": 0.14}, "its_width_at_0_K_eV": {"HSE06": 0.1, "DD-r²SCAN": 0.1, "HISS": 0.11}, "absorbed_light_that_frees_the_carrier_eV": {"HSE06": 0.55, "DD-r²SCAN": 0.54, "HISS": 0.65, "r²SCAN": 0.34}, "doubts_on_the_cross_section": "The coupling along the line is very weak, as it is where symmetry forbids it, so other vibrations, or a band just past the edge, may carry the capture.", "direct_multiphonon_cross_section_at_300_K_cm²": {"HSE06": 2e-18, "DD-r²SCAN": 1.3e-18, "HISS": 3.1e-19, "r²SCAN": 2.8e-17}, "its_range_among_the_hybrids_in_decades": 0.8, "in_HSE06": {"coupling_eV_per_u½Å": 0.0007, "coupling_taken_at": "Au_Si–Ge_Si(-1)", "Sommerfeld_factor_at_300_K": 1.0, "coefficient_at_300_K_cm³_per_s": 4.1e-11, "cross_section_cm²": {"150 K": 2.6e-19, "450 K": 4.5e-18}, "its_activation_energy_near_300_K_eV": 0.06}}, "hole_capture": {"reaction": "Au_Si–Ge_Si(-1) + h⁺ → Au_Si–Ge_Si(0)", "centre": "attractive", "energy_released_eV": {"HSE06": 0.75, "DD-r²SCAN": 0.76, "HISS": 0.95, "r²SCAN": 0.57}, "barrier_rests_on_an_extended_curve_in": "HSE06, DD-r²SCAN, HISS and r²SCAN", "barrier_on_the_curves_eV": {"HSE06": 0.65, "DD-r²SCAN": 0.72, "HISS": 0.87, "r²SCAN": 0.46}, "Marcus's_barrier_eV": {"HSE06": 0.59, "DD-r²SCAN": 0.63, "HISS": 0.89}, "emitted_light_eV": {"HSE06": 0.59, "DD-r²SCAN": 0.6, "HISS": 0.77, "r²SCAN": 0.43}, "its_width_at_0_K_eV": {"HSE06": 0.11, "DD-r²SCAN": 0.11, "HISS": 0.13, "r²SCAN": 0.1}, "absorbed_light_that_frees_the_carrier_eV": {"HSE06": 0.9, "DD-r²SCAN": 0.9, "HISS": 1.11, "r²SCAN": 0.63}, "doubts_on_the_cross_section": "In HSE06 the capture releases over three times its relaxation energy, where one vibration gives far too little, and other routes usually take over. The coupling is that of one of several orbitals of nearly the same energy, so the carrier's own may differ. An attractive centre often captures much faster through its hydrogen-like states.", "direct_multiphonon_cross_section_at_300_K_cm²": {"HSE06": 8.4e-22, "DD-r²SCAN": 1.7e-22, "HISS": 1.3e-24, "r²SCAN": 2.8e-19}, "its_range_among_the_hybrids_in_decades": 2.8, "in_HSE06": {"coupling_eV_per_u½Å": 0.013, "coupling_taken_at": "Au_Si–Ge_Si(0)", "Sommerfeld_factor_at_300_K": 6.9, "coefficient_at_300_K_cm³_per_s": 1.3e-14, "cross_section_cm²": {"150 K": "under 1e-24", "450 K": 1.3e-19}, "its_activation_energy_near_300_K_eV": 0.35}}, "agreement_between_methods": {"the_level_lies": {"in the gap's upper half": "HSE06, DD-r²SCAN, HISS and r²SCAN"}, "the_lower_barrier_on_the_curves_is": {"the electron's": "HSE06, DD-r²SCAN, HISS and r²SCAN"}, "the_electron's_capture_is": {"inverted": "HSE06, DD-r²SCAN, HISS and r²SCAN"}, "the_hole's_capture_is": {"inverted": "HSE06, DD-r²SCAN, HISS and r²SCAN"}, "range_of_λ_among_the_hybrids_as_percent_of_its_mean": 15}, "atoms_in_HSE06": {"orbital_that_takes_the_carrier": "By Löwdin's projections at x = 0.5 and one k-point, which can make like atoms differ, it has 24% on Si5 (mostly p), 24% on Si4 (mostly p) and 10% on Au1 (mostly d), and 12% on the half of the atoms that is furthest from the defect.", "bonds_and_near_distances_that_change_most_Å_from_0_to_-1": ["Si4–Au1 2.422 → 2.369", "Si5–Au1 2.422 → 2.369", "Si4–Si8 2.344 → 2.306", "Si7–Si5 2.344 → 2.306", "Si10–Si8 2.358 → 2.329", "Si7–Si9 2.358 → 2.330"], "columns": "atom | place at x = 0, in Å from the defect's middle | move to x = 1, in Å | moments at x = 0 and 1, in μB", "nearest_atoms": ["Ge1 | 0.73 0.73 0.73 | -0.05 -0.04 -0.04 | 0.27 0.25", "Au1 | -0.73 -0.73 -0.73 | 0.00 -0.13 0.00 | 0.58 0.40", "Si1 | 2.07 2.07 -0.71 | -0.01 -0.02 0.00 | 0.05 0.04", "Si2 | -0.71 2.07 2.07 | 0.00 -0.02 -0.01 | 0.05 0.04", "Si3 | 2.07 -0.71 2.07 | -0.02 0.01 -0.02 | 0.05 0.05", "Si4 | 0.72 -2.10 -2.10 | 0.04 0.08 -0.05 | 0.26 0.09", "Si5 | -2.10 -2.10 0.72 | -0.05 0.08 0.05 | 0.26 0.09", "Si6 | -2.10 0.72 -2.10 | 0.05 -0.04 0.05 | 0.26 0.23", "Si7 | -3.42 -0.69 2.05 | -0.06 -0.01 0.06 | 0.05 0.01", "Si8 | 2.05 -0.69 -3.42 | 0.06 -0.01 -0.06 | 0.05 0.01", "Si9 | -4.78 -2.05 3.41 | -0.04 0.00 0.04 | 0.03 0.00", "Si10 | 3.41 -2.05 -4.78 | 0.04 0.00 -0.04 | 0.03 0.00"]}, "curves_in_HSE06": {"columns": "x | Q in u½Å | the cell's energy in eV above its own minimum, of Au_Si–Ge_Si(0) | of Au_Si–Ge_Si(-1). Brackets mark a point that the curve leaves out, as one charge's electrons are changing their state there or before it, and a dash one that wasn't obtained.", "points": ["-4.15 | -10.22 | 2.566 | –", "-2.97 | -7.32 | 1.380 | –", "-1.92 | -4.72 | 0.593 | –", "-0.93 | -2.28 | 0.141 | (0.286)", "0.00 | 0.00 | 0.000 | 0.147", "0.25 | 0.62 | 0.010 | 0.083", "0.50 | 1.23 | 0.041 | 0.037", "0.75 | 1.85 | 0.091 | 0.009", "1.00 | 2.46 | 0.160 | 0.000", "1.97 | 4.85 | 0.596 | 0.143", "2.98 | 7.36 | (1.281) | 0.605", "4.01 | 9.88 | (2.151) | 1.404", "5.08 | 12.51 | – | 2.600"]}, "host_crystal": {"primitive_cell_Å": ["0.0000 2.7221 -2.7221", "-2.7221 -2.7221 0.0000", "0.0000 2.7221 2.7221"], "supercell_matrix": [[-3, -6, -3], [-3, 0, 3], [-3, 0, -3]], "nearest_image_Å": 16.3, "means_over_directions_in_HSE06": {"optical_permittivity": 11.22, "static_permittivity": 11.2}, "masses_of_one_band_and_valley_in_HSE06": {"electron": {"density_of_states": 0.32, "harmonic_mean": 0.26}, "hole": {"density_of_states": 0.57, "harmonic_mean": 0.22}}}, "notes_on_the_results": {"notes_with_values_in_HSE06_unless_they_name_another_method": ["Au_Si–Ge_Si(0) has parallel spins that are shared among several atoms, which a hybrid's single determinant may favour too much.", "In the search for starts Au_Si–Ge_Si(0) had another spin within 0.1 eV, so its spin is undecided.", "This Au_Si–Ge_Si(-1) lies 0.04 eV above the lowest that was found at that charge, which has a net spin of 0 μB against this one's 2. The level between the two charges' lowest states is at 0.72 eV from the valence band's edge.", "Au_Si–Ge_Si(-1) has parallel spins that are shared among several atoms, which a hybrid's single determinant may favour too much.", "In the search for starts this pair at -1 lay above its separated parts at every Fermi level, so there it isn't bound, and would last only while they can't move.", "One carrier changes the net spin by only 1 μB, so no single capture joins the two charges' lowest states.", "In r²SCAN the carrier changes its orbital on the defect between the minima. The curves keep to one orbital, so barriers beyond that change are less sure."]}, "run_times": ["HSE06 relaxation and search for lower electronic states in our DFT code, 3 runs (216 atoms): 32 to 75 s each on one H100.", "HSE06 in our DFT code: both charges' relaxations, the points of both curves, and the searches for lower electronic states (216 atoms): 478 s on one H100.", "HSE06 relaxation of the perfect supercell, and band edges in the primitive cell, in our DFT code (216 atoms): 14 s on one H100.", "HSE06 electron–phonon couplings with the band edges in our DFT code (216 atoms): 346 s on one H100.", "DD-r²SCAN in our DFT code: both charges' relaxations, the points of both curves, and the searches for lower electronic states (216 atoms): 767 s on one H100.", "DD-r²SCAN relaxation of the perfect supercell, and band edges in the primitive cell, in our DFT code (216 atoms): 18 s on one H100.", "HISS in our DFT code: both charges' relaxations, the points of both curves, and the searches for lower electronic states (216 atoms): 421 s on one H100.", "HISS relaxation of the perfect supercell, and band edges in the primitive cell, in our DFT code (216 atoms): 37 s on one H200.", "r²SCAN in our DFT code: both charges' relaxations, the points of both curves, and the searches for lower electronic states (216 atoms): 5,047 s on 32 vCPUs (AMD EPYC 9755).", "r²SCAN relaxation of the perfect supercell, and band edges in the primitive cell, in our DFT code (216 atoms): 38 s on 32 vCPUs (AMD EPYC)."]}